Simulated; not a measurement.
{"title": "COF₂ breaking the Si–N back bond of (*N)₂SiF₂, on amorphous Si₃N₄ with 4.3 F and 4.3 NH per nm² (after 1 HF), at site 1", "sort": "cleavage of a back bond", "process": "chemical etching, by neutral molecules or atoms in a vacuum, with no ions, light or solvent", "equation": "(*N)₂SiF₂ + COF₂(g) → (*N)SiF₃ + *N(COF)", "notation": "A star marks an atom that is bound to the rest of the solid, a dot a dangling bond, and (g) one molecule or atom in the gas.", "surface": "amorphous Si₃N₄ with 4.3 F and 4.3 NH per nm². The surface had already been through (*N)₃SiF + HF(g) → (*N)₂SiF₂ + *NH. Each earlier step gave the lowest such product that a search found, whatever its barrier. The values are those of this slab's site 1 alone, and a glass's other sites can differ widely, even with the same formula.", "molecules": ["COF₂, carbonyl fluoride"], "series": [{"series": "A molecule breaks one of a surface atom's bonds (the proton's relay: none; the surface: amorphous Si₃N₄ with 4.3 F and 4.3 NH per nm²; the site: 1; the bond: to *N (a back bond); the atom's end groups: F₂; the atom's bonds to the solid: 2; the earlier steps: 1 × HF)", "what_changes": "the etchant", "here": "COF₂"}, {"series": "A molecule breaks one of a surface atom's bonds (the etchant: COF₂; the proton's relay: none; the atom's end groups: F₂; the atom's bonds to the solid: 2; the earlier steps: 1 × HF; the kind of bond: one to the solid)", "what_changes": "the surface and its site", "here": "amorphous Si₃N₄ with 4.3 F and 4.3 NH per nm²; site 1; (*N)₂SiF₂; bond to *N (a back bond)"}, {"series": "A molecule breaks one of a surface atom's bonds (the etchant: COF₂; the proton's relay: none; the surface: amorphous Si₃N₄ with 4.3 F and 4.3 NH per nm²; the site: 1; the atom's end groups at first: F; the kind of bond: one to the solid; the earlier steps' gas: HF)", "what_changes": "the number of earlier steps on that atom", "here": "1, (*N)₂SiF₂, bond to *N (a back bond)"}], "method": {"slab": "The slab was cut from a glass that learned NEP potentials quenched from the melt, and that r²SCAN+rVV10 relaxed to zero stress. Its lower part is held, and the cut bonds there are capped with H. The learned PET-MAD-S 1.6 annealed both the glass and the slab's top, and r²SCAN+rVV10 then chose among several forms. For this record DFT relaxed all but the 39 held atoms of the slab's 97 (Si₃₁N₄₁H₁₉F₆), in a periodic cell of 10.73 by 10.87 Å at 87° (1.16 nm²) that is 25 Å high. The cell's sides and the held atoms' places were set beforehand, with our DFT code, another plane-wave PAW code.", "dft": "Plane-wave PAW DFT in VASP 6.6.1, with a cutoff of 500 eV, the Γ point alone, Gaussian smearing of 0.01 eV and a dipole correction. Each gas is one molecule in a box, at the same cutoff. The PAW datasets are VASP's C_GW_new, F_GW_new, H_GW, N_GW_new, O_GW_new and Si, whose projectors are applied in real space on slabs. Structures were converged on r²SCAN+rVV10's own forces, to 0.03 eV/Å unless a doubt says otherwise, by our optimiser, in which a learned potential only chooses the next point. Each energy is then a single point from a fresh start, with its total moment held at a whole number. Where a closed shell on a slab had orbitals that polarise easily, or a narrow gap, a start with opposed moments was tried too, and a triplet if that won, if the gap was narrow or, in r²SCAN+rVV10, if one atom had filled and empty levels close together. A molecule with a small gap was tried at other total moments. Other methods began from r²SCAN+rVV10's moments, and on a slab kept an open shell's total. The lowest state is given, and that search can miss a lower one. The values in HSE06-D3(BJ), rev-vdW-DF2 and RPBE are such single points on r²SCAN+rVV10's structures, and not those methods' own minima or saddles. RPBE has no dispersion term, so can put a state that dispersion binds, as it does a large adsorbed molecule, far too high. Short launches in RPBE start each run, seed its spins, and print the charges of r²SCAN+rVV10's orbitals, which they then hold still. Their energies and forces, of which VASP can warn, aren't used. HSE06's exact exchange is on VASP's coarser grid (PRECFOCK = Fast), which by an estimate puts about 1% of such cases off by 0.02 to 0.05 eV, or over 10% of a small value.", "search": "Paths were searched with the potential PET-MAD (PET-MAD-S 1.6, learned from r²SCAN without spin), with D3(BJ) added. From 2 choices of reacting atoms it relaxed 120 poses with the bonds half made, tried to climb from 13 of them to saddles, and drove the bonds from 10 other starts, and found 14 paths, repeats included. 4 of the lowest paths were then tried in DFT. The record gives one that runs downhill from the gas if there is one, and otherwise the lowest, preferring those without side reactions. Each saddle has a negative curvature in DFT, and was followed down on both sides. A lower path, or another reaction altogether, may exist. Any barrier between the gas and the path's start wasn't searched for in DFT. Beside those counts, a second search from 29 new starts, with another learned potential, offered DFT two further paths. The path that is given came from it. The lowest product was also sought by a second search, from new starts.", "zero_point_terms": "They are harmonic, from the vibrations of 11 atoms at and around the reacting bonds, with all the others held. DFT's are from central differences of 0.03 Å, which soften the turning of an X–H, so that a free H₂'s or HF's reads up to about 200i cm⁻¹. "}, "known_errors": ["Where 17 saddles from the same search were set against experiments, mostly for small molecules on silicon and metals, r²SCAN+rVV10's energy from the gas was off by 0.38 eV on average (70% of their mean size), and too low in 16. Against seven measured activation energies of eliminations from silanes, halodisilanes and germanes in the gas, r²SCAN+rVV10 with zero-point terms was off by 0.18 eV on average (8%), and missed our mark on the changes between like reactions (0.28 eV off, or about 100% of their mean size). On those molecules ωB97M-V (7%) and CCSD(T) (5%) met our marks. The highest step of one atom's removal didn't predict the measured activation energies of eight whole etches of Si and SiO₂, and missed our mark. Three of those, all by halogens or their atoms, had a stage for which no path to a stable product was found, and the other five were off by 0.8 eV on average (about 80%). These checks, and any counts of repeated searches, are from calculations in our DFT code, another code. The quickest 26 of 28 steps that were searched afresh in both codes had the same sort of outcome, though in one a search found only a part of the path. Their r²SCAN+rVV10 barriers and other energies differed by a mean 0.018 eV (under 2%), and by at most 0.05 eV but for two reaction energies (0.13 and 0.28 eV), whose searches probably found different products. The other 2 weren't compared.", "In a random 44 steps with a whole barrier, a harder search from another seed moved that by a mean 0.04 eV (3%), and lowered no highest saddle by over 0.05 eV, but in two it found only a barrier 0.3 or 0.5 eV (5 or 48%) higher. Of eight with a partial or stray path, it lowered one by 1.05 eV (75% of those barriers' mean). Of 11 with no barrier, it gave a saddle in one. ", "Energies are electronic ones, extrapolated to no smearing, with no zero-point, thermal or entropy terms and no spin–orbit coupling. They hold for this slab and coverage, and the slab's size wasn't varied for this case.", "A surface that earlier steps prepared may not be in its lowest form. "], "doubts": ["This is one patch of 1.2 nm² of one glass, whose sites differ from each other and from other patches'. Its top has tetrahedra that share an edge, which may be unusually reactive."], "reacting_bonds": {"mechanism_searched": "The reacting Si atom gains F, and the N atom from which it parts gains COF.", "site_and_mechanism": "directly", "bonds_to_form": ["Si71–F100", "N70–C98"], "bonds_to_break": ["F100–C98", "Si71–N70"]}, "outcome": "Two saddles were found on the path.", "values": [{"quantity": "barrier", "definition": "The energy of saddle 2 less that of the adsorbed complex. It's the path's largest rise from a minimum to a later saddle. The path itself starts 0.10 eV above the latter, and no barrier between those two was calculated.", "eV": {"r²SCAN+rVV10": 0.9, "HSE06-D3(BJ)": 1.12, "rev-vdW-DF2": 0.85, "RPBE": 1.4}, "agreement": "The slab's 3 methods with dispersion span 0.27 eV, or 30% of r²SCAN+rVV10's value.", "zero_point_term_to_add_eV": {"r²SCAN+rVV10": -0.01}}, {"quantity": "saddle's energy from the gas", "definition": "The energy of saddle 2 less that of the reactants apart. It's negative where the saddle lies below the gas's level.", "eV": {"r²SCAN+rVV10": 0.43, "HSE06-D3(BJ)": 0.72, "rev-vdW-DF2": 0.47, "RPBE": 1.44}, "agreement": "The slab's 3 methods with dispersion agree on the sign, and span 0.29 eV, or 67% of r²SCAN+rVV10's value. RPBE, without dispersion, has the same sign as r²SCAN+rVV10.", "zero_point_term_to_add_eV": {"r²SCAN+rVV10": 0.02}}, {"quantity": "reverse barrier", "definition": "The energy of saddle 2 less that of the path's end. It's the largest such rise on the way back from the path's end.", "eV": {"r²SCAN+rVV10": 1.74, "HSE06-D3(BJ)": 1.82, "rev-vdW-DF2": 1.59, "RPBE": 1.89}, "agreement": "The slab's 3 methods with dispersion span 0.23 eV, or 13% of r²SCAN+rVV10's value.", "zero_point_term_to_add_eV": {"r²SCAN+rVV10": -0.03}}, {"quantity": "largest rise", "definition": "Each method's own largest rise from one state to a later one, between the reactants and the products, among the states that it calculated. In r²SCAN+rVV10 it's from the adsorbed complex to saddle 2.", "eV": {"r²SCAN+rVV10": 0.9, "HSE06-D3(BJ)": 1.12, "rev-vdW-DF2": 0.85, "RPBE": 1.44}, "agreement": "The slab's 3 methods with dispersion span 0.27 eV, or 30% of r²SCAN+rVV10's value.", "zero_point_term_to_add_eV": {"r²SCAN+rVV10": -0.01}}, {"quantity": "adsorption energy", "definition": "The energy of the adsorbed complex less that of the reactants apart. It's negative where the gas binds, before it reacts. Only places near the reacting sites were searched.", "eV": {"r²SCAN+rVV10": -0.47, "HSE06-D3(BJ)": -0.4, "rev-vdW-DF2": -0.38, "RPBE": 0.03}, "agreement": "The slab's 3 methods with dispersion agree on the sign, and span 0.09 eV, or 19% of r²SCAN+rVV10's value.", "zero_point_term_to_add_eV": {"r²SCAN+rVV10": 0.03}}, {"quantity": "reaction energy", "definition": "The energy of the path's end less that of the reactants apart. It's negative where the step releases energy. The product is the minimum in which this path ends, and may not be the lowest.", "eV": {"r²SCAN+rVV10": -1.31, "HSE06-D3(BJ)": -1.1, "rev-vdW-DF2": -1.12, "RPBE": -0.45}, "agreement": "The slab's 3 methods with dispersion agree on the sign, and span 0.21 eV, or 16% of r²SCAN+rVV10's value. RPBE, without dispersion, has the same sign as r²SCAN+rVV10.", "zero_point_term_to_add_eV": {"r²SCAN+rVV10": 0.05}}, {"quantity": "reaction energy to the lowest product found", "definition": "The same equation's energy, to the lowest product of a separate search over sites and conformers, which a learned potential proposed and DFT relaxed. No path to that product was calculated. This case's series take this value. Its route or site: directly. In it N66 is bonded to C98, Si63 and Si51; Si71 is bonded to F95, F96, F100 and N70; C98 is bonded to O99, F101 and N66; F100 is bonded to Si71.", "eV": {"r²SCAN+rVV10": -1.67, "HSE06-D3(BJ)": -1.46, "rev-vdW-DF2": -1.45, "RPBE": -0.85}, "agreement": "The slab's 3 methods with dispersion agree on the sign, and span 0.22 eV, or 13% of r²SCAN+rVV10's value. RPBE, without dispersion, has the same sign as r²SCAN+rVV10."}], "rate_constants": {"about": "log₁₀ of rates in s⁻¹ over one saddle at one site, by harmonic transition-state theory. Each takes its method's energies, and r²SCAN+rVV10's quantum vibrations of the atoms that the zero-point terms cover, with those under 50 cm⁻¹ raised to that. The spread is that of the methods with dispersion. It isn't the whole error, since tunnelling, other paths, anharmonic motion and the other atoms' entropy are left out. None is given where a barrier is too low for the theory, or from a molecule that the method binds by under 3kT. They haven't been checked against measurements, and aren't rates of growth or etching.", "tables": [{"of": "From the gas over saddle 2. It's for a free site and an ideal gas at 1 Torr, and holds while adsorbed molecules mostly desorb again. None is given where they would mostly fill the site.", "rates": [{"celsius": 25, "log10_per_second": {"r²SCAN+rVV10": -8.0, "HSE06-D3(BJ)": -12.9, "rev-vdW-DF2": -8.7, "RPBE": -25.0}, "spread_in_decades": 4.9}, {"celsius": 250, "log10_per_second": {"r²SCAN+rVV10": -4.6, "HSE06-D3(BJ)": -7.4, "rev-vdW-DF2": -5.0, "RPBE": -14.3}, "spread_in_decades": 2.8}, {"celsius": 600, "log10_per_second": {"r²SCAN+rVV10": -2.6, "HSE06-D3(BJ)": -4.3, "rev-vdW-DF2": -2.8, "RPBE": -8.4}, "spread_in_decades": 1.7}]}, {"of": "From the adsorbed complex over saddle 2. The molecule can desorb instead, so this doesn't rank gases by how readily they react.", "rates": [{"celsius": 25, "log10_per_second": {"r²SCAN+rVV10": -4.2, "HSE06-D3(BJ)": -8.0, "rev-vdW-DF2": -3.5, "RPBE": null}, "spread_in_decades": 4.5}, {"celsius": 250, "log10_per_second": {"r²SCAN+rVV10": 2.1, "HSE06-D3(BJ)": -0.1, "rev-vdW-DF2": 2.5, "RPBE": null}, "spread_in_decades": 2.6}, {"celsius": 600, "log10_per_second": {"r²SCAN+rVV10": 5.4, "HSE06-D3(BJ)": 4.1, "rev-vdW-DF2": 5.7, "RPBE": null}, "spread_in_decades": 1.6}]}, {"of": "Backwards from the path's end over saddle 2.", "rates": [{"celsius": 25, "log10_per_second": {"r²SCAN+rVV10": -17.3, "HSE06-D3(BJ)": -18.7, "rev-vdW-DF2": -14.7, "RPBE": -19.8}, "spread_in_decades": 4.0}, {"celsius": 250, "log10_per_second": {"r²SCAN+rVV10": -4.9, "HSE06-D3(BJ)": -5.7, "rev-vdW-DF2": -3.4, "RPBE": -6.3}, "spread_in_decades": 2.3}, {"celsius": 600, "log10_per_second": {"r²SCAN+rVV10": 1.7, "HSE06-D3(BJ)": 1.2, "rev-vdW-DF2": 2.6, "RPBE": 0.9}, "spread_in_decades": 1.4}]}]}, "states": {"about": "All of these are r²SCAN+rVV10's, unless a key names another method. An atom's number is its place in the cell, and a bonded neighbour is any atom within about 1.3 times the sum of the covalent radii, which at a saddle can be a mere contact. Energies count from the surface before the step, with any arriving gas far away. An imaginary wavenumber is from DFT's curvature along a direction that the optimiser's model gave, so its size is roughly a lower limit. Stiff vibrations are the harmonic ones above 1300 cm⁻¹, of the atoms around the reacting bonds alone. A slab's gap and edges are those of the whole thin slab at its k-points, surface states and underside included, so they aren't the material's own. Where a molecule has no bound empty level, its LUMO is a state of its box. The dipole is the whole cell's, and is positive where its positive end is on top. Bader's charges are from VASP's smooth valence density, in basins that critic2 found, and in tests lay up to 0.23 e from those of our DFT code (about 6% of Si's, and 10% of H's). ", "in_order": [{"state": "the surface before the step", "is": "a minimum", "lengths_Å": {"Si71–N70": 1.72}, "bonded_neighbours_Å": {"N70": "Si71 1.72, Si69 1.74, Si60 1.77", "Si71": "F95 1.58, F96 1.58, N70 1.72, N66 1.74"}, "bader_charges_e": {"N70": -2.31, "Si71": 3.19}, "gap_eV": {"r²SCAN+rVV10": 4.18, "HSE06-D3(BJ)": 5.04}, "band_edges_from_the_vacuum_eV": {"r²SCAN+rVV10": {"highest_filled": -6.28, "lowest_empty": -2.1}, "HSE06-D3(BJ)": {"highest_filled": -6.97, "lowest_empty": -1.93}}, "dipole_e_Å": -0.65}, {"state": "the arriving gas", "is": "a molecule of COF₂", "lengths_Å": {"F100–C98": 1.32}, "stiff_vibrations_per_cm": [1967], "bonded_neighbours_Å": {"C98": "O99 1.17, F100 1.32, F101 1.32", "F100": "C98 1.32"}, "bader_charges_e": {"C98": 2.46, "F100": -0.65}, "homo_lumo_gap_eV": {"r²SCAN+rVV10": 7.49, "HSE06-D3(BJ)": 9.05}}, {"state": "the adsorbed complex", "is": "a minimum off the path, the lowest that was found with the gas whole, which may lie at another site", "energy_eV": -0.47, "lengths_Å": {"F100–C98": 1.31, "C98–F95": 2.63, "O99–H88": 2.3}, "stiff_vibrations_per_cm": [1926], "bonded_neighbours_Å": {"H88": "N67 1.02", "F95": "Si71 1.60", "C98": "O99 1.18, F100 1.31, F101 1.31", "O99": "C98 1.18", "F100": "C98 1.31"}, "bader_charges_e": {"H88": 0.51, "F95": -0.85, "C98": 2.49, "O99": -1.2, "F100": -0.65, "sum over the atoms from the gas": 0.0}, "gap_eV": {"r²SCAN+rVV10": 4.17, "HSE06-D3(BJ)": 5.04}, "dipole_e_Å": -0.45}, {"state": "the path's start", "is": "a minimum", "energy_eV": -0.37, "lengths_Å": {"Si71–F100": 3.48, "N70–C98": 2.86, "F100–C98": 1.31, "Si71–N70": 1.73}}, {"state": "saddle 1", "is": "a saddle", "energy_eV": 0.17, "lengths_Å": {"Si71–F100": 2.86, "N70–C98": 1.9, "F100–C98": 1.34, "Si71–N70": 1.78}, "angles_deg": {"C98–F100–Si71": 83, "N70–Si71–F100": 60, "F100–C98–N70": 100, "Si71–N70–C98": 110}, "imaginary_wavenumber_per_cm": 290, "stiff_vibrations_per_cm": [1651], "bonded_neighbours_Å": {"N70": "Si71 1.78, Si60 1.83, Si69 1.84", "Si71": "F96 1.58, F95 1.58, N66 1.71, N70 1.78", "C98": "O99 1.22, F100 1.34, F101 1.35", "F100": "C98 1.34"}, "bader_charges_e": {"N70": -2.08, "Si71": 3.19, "C98": 2.32, "F100": -0.66, "sum over the atoms from the gas": -0.3}, "gap_eV": {"r²SCAN+rVV10": 4.26, "HSE06-D3(BJ)": 5.08}, "dipole_e_Å": -0.85}, {"state": "intermediate 1", "is": "a minimum", "energy_eV": -0.32, "lengths_Å": {"Si71–F100": 2.71, "N70–C98": 1.49, "F100–C98": 1.37, "Si71–N70": 1.79}, "other_bonds_since_the_reactants": "Si69–C98 and Si69–O99 formed"}, {"state": "saddle 2", "is": "a saddle", "energy_eV": 0.43, "lengths_Å": {"Si71–F100": 1.87, "N70–C98": 1.42, "F100–C98": 1.78, "Si71–N70": 1.9}, "angles_deg": {"C98–F100–Si71": 90, "N70–Si71–F100": 73, "F100–C98–N70": 88, "Si71–N70–C98": 101}, "imaginary_wavenumber_per_cm": 243, "stiff_vibrations_per_cm": [1608], "bonded_neighbours_Å": {"N70": "C98 1.42, Si60 1.85, Si71 1.90, Si69 1.99", "Si71": "F95 1.59, F96 1.59, F100 1.87, N66 1.78, N70 1.90", "C98": "O99 1.24, F101 1.32, F100 1.78, N70 1.42, Si69 2.37", "F100": "C98 1.78, Si71 1.87"}, "bader_charges_e": {"N70": -1.88, "Si71": 3.21, "C98": 2.12, "F100": -0.71, "sum over the atoms from the gas": -0.55}, "gap_eV": {"r²SCAN+rVV10": 4.32, "HSE06-D3(BJ)": 5.11}, "dipole_e_Å": -0.83, "other_bonds_since_the_reactants": "Si69–C98 and Si69–O99 formed"}, {"state": "the path's end", "is": "a minimum", "energy_eV": -1.31, "lengths_Å": {"Si71–F100": 1.58, "N70–C98": 1.37, "F100–C98": 3.17, "Si71–N70": 3.2}, "stiff_vibrations_per_cm": [1879], "bonded_neighbours_Å": {"N70": "C98 1.37, Si69 1.74, Si60 1.79", "Si71": "F96 1.57, F95 1.57, F100 1.58, N66 1.71", "C98": "O99 1.19, N70 1.37, F101 1.38", "F100": "Si71 1.58"}, "bader_charges_e": {"N70": -1.9, "Si71": 3.24, "C98": 2.12, "F100": -0.84, "sum over the atoms from the gas": -0.55}, "gap_eV": {"r²SCAN+rVV10": 4.21, "HSE06-D3(BJ)": 5.05}, "dipole_e_Å": -1.0}]}, "structures": {"about": "Positions in Å of the reacting groups and the atoms that hold them, with the vacuum along +z. The minima and saddles are r²SCAN+rVV10's. The slab is periodic in its plane, so two bonded atoms may be printed a cell apart.", "the path's start": "Si60 4.51 10.65 12.21; N66 2.90 13.51 12.63; Si69 2.20 9.42 12.91; N70 3.23 10.74 13.45; Si71 2.81 12.35 13.91; F95 3.85 12.77 15.03; F96 1.40 12.37 14.63; C98 4.17 9.52 15.86; O99 4.08 8.45 15.38; F100 3.24 10.13 16.55; F101 5.23 10.29 15.81", "saddle 1": "Si60 4.52 10.65 12.20; N66 2.88 13.52 12.58; Si69 2.21 9.31 13.03; N70 3.24 10.75 13.51; Si71 2.79 12.43 13.90; F95 3.87 12.86 14.97; F96 1.39 12.46 14.62; C98 3.75 9.85 15.10; O99 3.52 8.69 14.80; F100 3.00 10.50 16.00; F101 5.02 10.27 15.28", "saddle 2": "Si60 4.56 10.68 12.11; N66 2.88 13.50 12.61; Si69 2.20 9.24 13.10; N70 3.31 10.85 13.47; Si71 2.79 12.56 14.12; F95 4.02 13.21 14.89; F96 1.32 13.01 14.55; C98 3.68 10.20 14.68; O99 3.27 9.03 14.74; F100 2.65 11.37 15.55; F101 4.82 10.52 15.26", "the path's end": "Si60 4.55 10.61 12.21; N66 2.93 13.78 12.79; Si69 2.19 9.28 12.92; N70 3.39 10.37 13.55; Si71 2.90 13.40 14.46; F95 4.24 12.70 14.88; F96 2.78 14.61 15.45; C98 3.80 10.12 14.84; O99 3.19 9.73 15.77; F100 1.67 12.46 14.79; F101 5.16 10.34 14.96"}, "run_times": ["search for the lowest product with the learned potential PET-MAD and D3(BJ), 2 runs (97 to 101 atoms): 396 to 579 s each on 16 vCPUs (AMD EPYC).", "r²SCAN+rVV10 relaxation in VASP, with the learned potential PET-MAD choosing the steps, 2 runs (95 to 97 atoms): 328 to 342 s each on 16 vCPUs (AMD EPYC).", "r²SCAN+rVV10 single point in VASP, after a rough start in RPBE, 16 runs (95 to 101 atoms): 167 to 576 s each on 32 vCPUs (AMD EPYC, Intel Xeon).", "r²SCAN+rVV10 relaxation of a molecule in VASP, with the learned potential PET-MAD choosing the steps, 2 runs (2 to 4 atoms): 112 to 619 s each on 8 vCPUs (AMD EPYC).", "r²SCAN+rVV10 single point of a molecule in VASP, after a rough start in RPBE, 2 runs (2 to 4 atoms): 80 to 94 s each on 8 vCPUs (AMD EPYC).", "relaxations with the learned potential PET-MAD and D3(BJ) (97 atoms): 327 s on 8 vCPUs (AMD EPYC).", "search for the step's paths with the learned potential PET-MAD and D3(BJ) (101 atoms): 2,502 s on 16 vCPUs (AMD EPYC).", "starts for a second search with the learned potential PET-MAD and D3(BJ) (101 atoms): 352 s on 8 vCPUs (AMD EPYC).", "searches for saddles and their ends with a learned potential, and not DFT (101 atoms): 56 s on one shared H100.", "single points on a second search's paths with the learned potential PET-MAD and D3(BJ) (101 atoms): 63 s on 4 vCPUs (Intel Xeon).", "r²SCAN+rVV10 relaxation in VASP, with the learned potential PET-MAD choosing the steps, 9 runs (97 to 101 atoms): 168 to 479 s each on 32 vCPUs (AMD EPYC, Intel Xeon).", "r²SCAN+rVV10 search for saddles and their ends in VASP, with the learned potential PET-MAD choosing the steps (101 atoms): 5,258 s on 32 vCPUs (AMD EPYC).", "first guesses at the step's saddles with the learned potential PET-MAD and D3(BJ) (101 atoms): 467 s on 16 vCPUs (AMD EPYC).", "relaxations with a learned potential, and not DFT (101 atoms): 50 s on one shared H100.", "checks of the proposed structures with the learned potential PET-MAD and D3(BJ) (101 atoms): 35 s on 8 vCPUs (AMD EPYC).", "rev-vdW-DF2 single point in VASP, after a rough start in RPBE, 6 runs (97 to 101 atoms): 120 to 185 s each on 16 vCPUs (AMD EPYC, Intel Xeon).", "RPBE single point in VASP, after a rough start in RPBE, 6 runs (97 to 101 atoms): 85 to 171 s each on 16 vCPUs (AMD EPYC, Intel Xeon).", "HSE06-D3(BJ) single point in VASP, after a rough start in RPBE, 6 runs (97 to 101 atoms): 155 to 382 s each on 32 vCPUs (AMD EPYC).", "rev-vdW-DF2 single point of a molecule in VASP, after a rough start in RPBE (4 atoms): 43 s on 8 vCPUs (AMD EPYC).", "RPBE single point of a molecule in VASP, after a rough start in RPBE (4 atoms): 26 s on 8 vCPUs (AMD EPYC).", "HSE06-D3(BJ) single point of a molecule in VASP, after a rough start in RPBE (4 atoms): 36 s on 8 vCPUs (AMD EPYC).", "r²SCAN+rVV10 force constants by finite differences in VASP, 5 runs (97 to 101 atoms): 1,908 to 3,987 s each on 32 vCPUs (AMD EPYC, Intel Xeon).", "r²SCAN+rVV10 force constants by finite differences in VASP (4 atoms): 555 s on 8 vCPUs (AMD EPYC)."]}